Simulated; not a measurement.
{"film": "amorphous In–Ga–Zn oxide (In:Ga:Zn = 1:4:1)", "defect": "two H in an oxygen vacancy", "series": "Pairs of H in oxygen vacancies in amorphous In–Ga–Zn oxide (In:Ga:Zn = 1:4:1), from site to site", "method": "Plane-wave PAW DFT in our DFT code, at the one k-point (¼, ¼, ¼) and at the film's own fixed lattice. r²SCAN found the structures, with the middle of a smooth cutoff at 330 eV in the searches and then at 540 eV. HSE06, DD-PBE0 and HISS are single points at those structures, at 510 eV. DD-PBE0 has 1/ε∞ = 0.294 of exact exchange, by the film's calculated ε∞, and HISS is a double range-separated hybrid. An even number of electrons was relaxed without spin, and then tested for a lower magnetic state in r²SCAN, but in the hybrids only at saddles with a narrow gap. \"HSE06, relaxed\" is no single point, but has each structure converged again in HSE06. At each charge DFT relaxed starting structures about the site, and for a full shell that stayed there a learned potential proposed more. The lowest form at the site was taken, which needn't be the lowest in the cell. Where hops were searched, it then settled, step by step, into any lower minimum that it reaches with its electrons kept, either over less than 0.2 eV or, if that minimum is no hop away, by a way no higher than its lowest hop. Values are for the settled form unless they say otherwise. At charge 0 only forms with both H on metals were searched, and others may lie lower. At +2, which was searched less widely, the pair is H₂, or one H on metal with a hydroxyl near it. A formation energy has the Fermi level at the conduction edge, counts O from ½O₂ and H from ½H₂ at rest, and has Kumagai and Oba's correction for a charge's images. A level (q/q′) is the Fermi level at which those charges tie. Levels are counted from the same method's conduction edge in the perfect cell, with its atoms at rest, so a negative one is in the gap and a positive one in the band. That edge is at Γ, from a 2×2×2 mesh. Electrons that spread over more than a quarter of the atoms are the band's, and give no value. Atoms' shares and charges, lengths and harmonic wavenumbers are r²SCAN's. A free energy adds the ideal gas and three modes for each atom that comes or goes, and no other change in the film's vibrations or edges. To see whether the glass itself had relaxed, each full shell's form was undone, with any missing O put back in the best of up to 25 holes. A form one hop away wasn't, and may include such a gain. It's the end of one of the lowest few hops, and others may end lower. In, Ga and Zn count as bonded to O within 2.65, 2.35 and 2.5 Å, and to H within 2.45, 2.2 and 2.25. A bond to O is broken or made if it passes that by 0.15 Å on both sides. Coordinates are in Å from the O, the vacant site, the H or the middle of two H.", "film's_making": "The film is modelled by 8 cubic, periodic and stoichiometric cells of 174 atoms, with no surface and no hydrogen of their own. A learned potential cooled each from a melt, at 10 K/ps from 1,900 to 700 K, at no pressure. r²SCAN relaxed the cells to zero pressure, though a cube keeps a shear stress of about 1 GPa, and aged them: it put a vacancy (neutral, and +2) or a proton at each O, or a hydride beside each metal atom, relaxed, undid that and relaxed again, and kept any form that was over 0.04 eV lower with no O–O or metal–metal bond. A wider search can still find lower ones. A sputtered or ALD film isn't made so, and its structure may differ.", "known_errors": "At 34 sites r²SCAN's search was repeated with twice the effort and another seed. Of their 60 forms, 49 kept their energy within 0.05 eV. Seven came out lower, by up to 0.4 eV (about 30% of r²SCAN's gap), and four higher, by up to 0.75. Forms in five compositions were relaxed again in cells eight times as large, in r²SCAN at the lower cutoff and with no new search. Some bare vacancies then gave their electrons to the band, and fell by 0.4 to 1.5 eV (30% of r²SCAN's gap or more), so the small cell can hold forms that a film wouldn't. They were all three neutral ones whose filled level lay within 0.3 eV of the conduction edge, three of 13 from there to 0.7, and seven of nine at +1 within 0.6, but none of 13 deeper forms. With electrons kept at the defect, 39 levels moved by 0.05 eV (root mean square; 4% of that gap), and 81 formation energies by 0.06, but 20 others, in which more than five atoms move over 0.5 Å, by 0.18 (15%). At the same structures, 16 r²SCAN levels differed in VASP by 0.04 eV, and 40 formation energies by 0.07 (root mean squares; 3 and 5% of the gap). From each method's conduction edge, 29 levels lay on average 0.57 eV higher in r²SCAN than in the RPA with G₀W₀'s edge, and 0.40 higher in HSE06 (19 and 14% of G₀W₀'s gap). DD-PBE0's and HISS's differed from the RPA's by 2 and 5% of it (root mean squares), though their gaps are 17% wider.", "lab_check": "We found no measured thermodynamic level or formation energy of this defect in an amorphous film, so those and their trends with composition are unchecked. HSE06's gap of amorphous InGaZnO₄ is 21% under measured ones, and DD-PBE0's and HISS's are 8 to 9% over.", "cell": {"atoms": "In12 Ga48 Zn12 O102", "side_Å": 12.8, "film's_density_g/cm³": 5.53}, "site": "cell 8, site 91 (InGaZn), an O that was chosen at random, apart from its cell's others", "that_O_in_the_perfect_film": {"its_metals_(and_how_many_O_each_has)": "Ga at 1.82 Å (4 O), Zn at 1.96 Å (5 O), In at 2.08 Å (6 O)", "Bader_charge_e": -1.28, "electron's_potential_energy_over_the_mean_at_O_eV": 0.36, "atoms_within_3.5_Å_xyz": "O 0.00 0.00 0.00; Ga -1.21 0.97 -0.96; Zn 0.06 -1.47 -1.29; In 1.65 0.89 0.90; O -0.53 0.26 -2.63; O 0.67 0.46 2.86; O 1.68 -2.52 -0.46; O -2.93 0.31 -0.99; O -1.51 2.71 -0.33; O 2.58 1.21 -1.27; O -1.70 -2.47 -0.91; Ga -1.13 0.17 2.94; O -2.46 0.89 1.83; O 1.38 2.88 0.16; O -1.80 -1.46 2.35; O 3.09 -0.53 1.35"}, "cell's_gap_eV": {"r²SCAN": 1.56, "HSE06": 2.76, "DD-PBE0": 3.91, "HISS": 3.7, "HSE06, relaxed": 2.81}, "calculated_static_permittivity_in_the_correction": 11.9, "charges": [{"charge": "+2", "starting_structures": "31, of which 1 went to another place or bonding", "hydrogen_is": "one H on metal and a hydroxyl", "hydrogen": [{"nearest_O_Å": 2.601, "its_metals": "Ga at 1.73 Å (4 O), In at 2.04 Å (5 O)", "other_H_Å": 2.871, "Bader_charge_e": -0.48}, {"nearest_O_Å": 0.984, "next_O_Å": 1.92, "between_those_O_Å": 2.89, "nearest_O's_metals": "Ga at 1.95 Å (4 O), Zn at 2.23 Å (5 O), In at 2.42 Å (5 O)", "other_H_Å": 2.871, "Bader_charge_e": 0.62}], "from_the_chosen_site_Å": 1.11, "film's_change": {"furthest_move": "O by 0.88 Å", "move_over_0.5_Å": "1 O", "bonds_broken": "2 Ga–O", "bonds_made": "1 In–O and 1 Zn–O"}, "H's_wavenumbers_cm⁻¹": [3386, 1362, 1078, 892, 830, 734], "formation_energy_eV": {"r²SCAN": 3.63, "HSE06": 3.97, "DD-PBE0": 4.98, "HISS": 5.06, "HSE06, relaxed": 4.02}, "of_which_the_images'_correction_in_r²SCAN_eV": 0.44, "to_add_for_a_free_energy_eV": {"for its O, against 0.2 bar of O₂": {"100 °C": -0.4}, "for its H, against 0.05 bar of H₂": {"100 °C": 0.75}, "note": "Those two gases can't be in equilibrium together. In H₂, water sets a far lower potential for O, which wasn't calculated."}}, {"charge": "+1", "starting_structures": "2, of which 2 gave electrons to the conduction band", "no_form": "r²SCAN found none here, and the hybrids weren't tried."}, {"charge": "0", "starting_structures": "39", "hydrogen_is": "two H on metals", "hydrogen": [{"nearest_O_Å": 2.659, "its_metals": "Ga at 1.56 Å (3 O)", "other_H_Å": 2.254, "Bader_charge_e": -0.43}, {"nearest_O_Å": 2.397, "its_metals": "In at 1.77 Å (4 O)", "other_H_Å": 2.254, "Bader_charge_e": -0.41}], "from_the_chosen_site_Å": 0.58, "film's_change": {"furthest_move": "O by 0.95 Å", "move_over_0.5_Å": "1 O", "bonds_broken": "1 In–O", "bonds_made": "1 Ga–O"}, "atoms_within_3.5_Å_xyz": "H -1.08 0.03 0.31; H 1.08 -0.03 -0.31; In 1.20 0.88 1.21; Zn -0.51 -1.44 -1.35; Ga -1.86 0.94 -0.70; O -1.06 0.26 -2.34; O 1.02 -2.46 -0.40; O 0.07 0.47 2.95; O 1.02 2.81 0.25; O 1.64 1.57 -2.01; O 2.62 -0.63 1.66; Ga 2.74 -1.69 0.18; O -2.24 -2.40 -0.80; O -2.07 2.73 -0.22", "H's_wavenumbers_cm⁻¹": [1901, 1574, 893, 780, 607, 508], "formation_energy_eV": {"r²SCAN": 4.49, "HSE06": 4.37, "DD-PBE0": 4.41, "HISS": 4.67, "HSE06, relaxed": 4.38}, "to_add_for_a_free_energy_eV": {"for its O, against 0.2 bar of O₂": {"100 °C": -0.4}, "for its H, against 0.05 bar of H₂": {"100 °C": 0.62, "250 °C": 0.85}, "note": "Those two gases can't be in equilibrium together. In H₂, water sets a far lower potential for O, which wasn't calculated."}}], "level_(+2/0)_from_the_conduction_edge_eV": {"r²SCAN": 0.43, "HSE06": 0.2, "DD-PBE0": -0.28, "HISS": -0.2, "HSE06, relaxed": 0.18}, "stable_charge_at_the_conduction_edge,_before_any_hop": {"r²SCAN": "+2", "HSE06": "+2", "DD-PBE0": "0", "HISS": "0", "HSE06, relaxed": "+2"}, "those_methods_agree_on_it": false, "formation_energy_of_this_site's_vacancy_with_no_H,_before_any_settling_elsewhere,_by_charge_eV": {"+2": {"r²SCAN": 4.73, "HSE06": 5.03, "DD-PBE0": 6.05, "HISS": 6.21, "HSE06, relaxed": 5.09}, "0": {"r²SCAN": 3.5, "HSE06": 3.32, "DD-PBE0": 3.42, "HISS": 3.78, "HSE06, relaxed": 3.33}}, "energy_of_filling_it_from_H₂,_for_each_H,_with_electrons_at_the_conduction_edge_eV": {"from charge 0 to 0": {"r²SCAN": 0.5, "HSE06": 0.53, "DD-PBE0": 0.5, "HISS": 0.45, "HSE06, relaxed": 0.53}, "from charge +2 to 0": {"r²SCAN": -0.12, "HSE06": -0.33, "DD-PBE0": -0.82, "HISS": -0.77, "HSE06, relaxed": -0.35}}, "note_on_the_runs": "A run of rough relaxations has up to four, with the time of all and the steps of the longest.", "run_times": ["rough r²SCAN relaxations of a search, in our DFT code, 21 runs (174 to 175 atoms): 35 to 402 s each on 8 vCPUs (AMD EPYC).", "relaxations with a learned potential, and not DFT, 2 runs (175 atoms): 7 to 9 s each on one shared H100.", "r²SCAN relaxation and single point, in our DFT code, 4 runs (174 to 175 atoms): 142 to 200 s each on 8 vCPUs (AMD EPYC).", "single points in HSE06, DD-PBE0, HISS, with the search for lower states, in our DFT code, 3 runs (174 to 175 atoms): 43 to 66 s each on one H100.", "HSE06 relaxation and single point, in our DFT code, 3 runs (174 to 175 atoms): 24 to 25 s each on one H100.", "r²SCAN force constants by finite differences, in our DFT code, 3 runs (174 to 175 atoms): 329 to 713 s each on 8 vCPUs (AMD EPYC, Intel Xeon).", "rough r²SCAN relaxations of a search, in our DFT code, 2 runs (175 atoms): 423 to 1,106 s each on 4 vCPUs (AMD EPYC, Intel Xeon).", "the molecule O₂ in each method, in our DFT code (2 atoms): 68 s on one H200.", "the molecule H₂ in each method, in our DFT code (2 atoms): 68 s on one H200.", "single points in r²SCAN, HSE06, DD-PBE0, HISS, with the search for lower states, in our DFT code (174 atoms): 137 s on one H100.", "single points in HSE06, with the search for lower states, in our DFT code (174 atoms): 43 s on one H100."]}